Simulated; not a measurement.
{"formula": "ZnCr2S4", "space_group": "Fd-3m", "property": "the optical frequencies, with the atoms that move in each", "method": {"name": "lattice dynamics at Γ, starting from the crystal as relaxed in optB88-vdW", "program": "VASP 6.6.1", "run_in": "optB88-vdW", "as_run": ["VASP calculated the vibrations at Γ from displacements in optB88-vdW, for the relaxed crystal, in its magnetic order and averaged over that order's domains."], "in_general": "The harmonic frequencies at the zone centre of the primitive cell are calculated in the ground state's own method and magnetic order, for a metal or an insulator. They leave out the longitudinal shift, anharmonicity and the rest of the zone, so they can't show that a crystal is stable. Against 15 or more crystals' measurements, r²SCAN's and HSE06's highest frequency was typically 2 or 3% off, more if soft. Our DFT code gives the force constants, or VASP the forces on displaced atoms, from which our own scripts take them. The scripts impose the crystal's symmetry and the acoustic sum rule, and find the modes."}, "notes": ["VASP calculated the vibrations at Γ from displacements in optB88-vdW, for the relaxed crystal, in its magnetic order and averaged over that order's domains."], "structure": {"origin_choice": 2, "cell": {"a": 10.008}, "sites": [["Zn", "8a", 0.125, 0.125, 0.125], ["Cr", "16d", 0.5, 0.5, 0.5], ["S", "32e", 0.2599, 0.2599, 0.2599]], "relaxed_in": "optB88-vdW", "starting_structure": "a measured one from the Crystallography Open Database"}, "values": {"lowest_optical_vibration_at_Γ_in_cm⁻¹": 115, "highest_vibration_at_Γ_without_the_longitudinal_shift_in_cm⁻¹": 379}, "notes_on_the_results": {"notes": ["Optical vibrations at Γ in cm⁻¹, each with the element that has the largest share of its kinetic energy: 115 (×3, 47% Zn), 128 (×3, 87% Zn), 134 (×3, 58% Cr), 191 (×2, 78% Cr), 236 (×3, 52% Cr), 238 (×3, 100% S), 251 (×2, 100% S), 269 (82% Cr), 283 (×3, 95% S), 296 (×3, 58% S), 303 (×2, 78% S), 319 (×3, 51% Cr), 340 (×3, 92% S), 365 (×3, 65% S), 372 (82% S), 379 (100% S). In a polar crystal these are the transverse frequencies.", "Each element's frequency in cm⁻¹, if one of its atoms moved in every primitive cell, all in step, with the other atoms held, as a root mean square over sites and directions: Zn 162, Cr 243 and S 282. The root mean square of all the frequencies at Γ, with the three acoustic ones as zero, is 257 cm⁻¹."]}, "run_times": {"this_calculation": ["VASP, optB88-vdW forces in one displaced cell for Γ phonons, 16 runs (28 atoms, 54 k-points, spin-polarised): 12 to 27 min each on 16 vCPUs, summing to 4.3 h."]}}